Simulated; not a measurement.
{"formula": "Y4GaSnN", "space_group": "Cmcm", "property": "plasma frequency and Fermi velocity", "method": {"name": "r²SCAN", "program": "The DFT code and BoltzTraP2 26.3.1", "known_error": "In our tests on 28 metals, its plasma frequencies missed the measured ones by 13% in the median and were mostly too high, most of all in the magnets Fe and FeSn, at 1.7 and 2.6 times the measured."}, "notes": ["BoltzTraP2 interpolated the bands from 754 irreducible k-points. The sums over the Fermi surface are at 300 K, without spin–orbit coupling. The plasma frequency is Drude's, unscreened. All electrons are taken to have one mean free path λ, which isn't calculated. Correlations that make electrons heavier are left out."], "caution": "Some of these results are doubtful; see the notes after them.", "structure": {"cell": {"a": 6.567, "b": 15.789, "c": 6.572}, "sites": [["Y", "4c", 0, 0.0797, 0.25], ["Y", "4c", 0, 0.4107, 0.25], ["Y", "8d", 0.25, 0.25, 0], ["Ga", "4c", 0, 0.885, 0.25], ["Sn", "4c", 0, 0.6079, 0.25], ["N", "4c", 0, 0.2526, 0.25]], "relaxed_in": "r²SCAN", "starting_structure": "a calculated one from the Alexandria database"}, "values": {"plasma_frequency_eV": 1.19, "rms_fermi_velocity_1e5_m_per_s": 3.74, "resistivity_times_mean_free_path_1e-16_ohm_m2": 143, "lowest_plasma_frequency_eV": 1.0, "highest_plasma_frequency_eV": 1.49, "resistivity_times_mean_free_path_along_best_axis_1e-16_ohm_m2": 105, "resistivity_times_mean_free_path_along_worst_axis_1e-16_ohm_m2": 177}, "ground_state": {"method": "r²SCAN", "program": "dft", "energy_above_hull_meV_per_atom": 54, "magnetic_order": "none"}, "notes_on_the_results": {"notes": ["The plasma frequency is 1.49 eV along b, 1.02 along a and 1.00 along c, with a root mean square of 1.19. On their own k-mesh, these sums have 0.094 states per eV and atom at the Fermi level.", "The resistivity times λ is 105 × 10⁻¹⁶ Ω m² along b, 175 along a and 177 along c, with a harmonic mean of 143.", "In this method it has few carriers, whose number rests on a slight overlap of the bands, so these figures are only rough.", "The remaining notes are on the crystal's structure and ground state.", "The ground state's bands, in r²SCAN, touch or overlap only slightly, and that functional can close a real gap."]}, "run_times": {"this_property": ["r²SCAN single point with band energies, 7 runs (14 atoms, 144 k-points): from 13 s (bands at 42 k-points) to 81 s (bands at 754 k-points) on 16 vCPUs, summing to 3.4 min.", "BoltzTraP2, band interpolation and Boltzmann transport, 4 runs (14 atoms, 8 bands): from 2 s (42 irreducible k-points) to 5 s (754 irreducible k-points) on 4 vCPUs (Intel Xeon), summing to 12 s.", "Together these used 55 vCPU-minutes."]}}